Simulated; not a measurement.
{"formula": "NaBaTiNbO6", "space_group": "F-43m", "property": "Bader charges", "method": {"name": "r²SCAN, with Bader's analysis of the density", "program": "our DFT code", "known_error": "In our tests on over 100 crystals, our DFT code's and VASP's mean charges of an element differed by 0.01 e in the median, and by about 0.3 e at most, in perchlorates, where our DFT code's match a calculation with all the electrons."}, "notes": ["A Bader charge is not an oxidation state: in a salt it's usually smaller, and in an alloy it also counts how the atoms share the space.", "Our own script averages the atoms' charges, and gives any maximum of the density on a bond between two like atoms of a non-metal or metalloid to those atoms.", "The remaining notes are on the crystal's structure and ground state.", "The gap in r²SCAN is typically 20 to 30% too narrow, by our tests."], "structure": {"cell": {"a": 7.941}, "sites": [["Na", "4a", 0, 0, 0], ["Ba", "4b", 0.5, 0.5, 0.5], ["Ti", "4c", 0.25, 0.25, 0.25], ["Nb", "4d", 0.75, 0.75, 0.75], ["O", "24g", 0.0012, 0.25, 0.25]], "relaxed_in": "r²SCAN", "starting_structure": "a calculated one from the Materials Project"}, "values": {"mean_charges_e": {"Na": 0.91, "Ba": 1.58, "Ti": 2.36, "Nb": 2.85, "O": -1.28}, "mean_basin_volumes_Å3": {"Na": 8.9, "Ba": 20.1, "Ti": 6.9, "Nb": 8.8, "O": 13.4}}, "ground_state": {"method": "r²SCAN", "program": "our DFT code", "energy_above_hull_meV_per_atom": 25, "magnetic_order": "none"}, "run_times": {"this_property": ["Our DFT code, r²SCAN single point with Bader charges (10 atoms, 7×7×7 k-mesh): 12 s on 4 vCPUs (Intel Xeon)."]}}